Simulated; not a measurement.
{"layers_of": "N(CH3)3", "formula": "C3H9N", "series": "Only the coverage changes.", "face": "Ru(0001)", "about": "Part of a network of reactions for the thermal atomic layer deposition of Ru on itself. The slab was cut from the crystal at rev-vdW-DF2's lattice (a = 2.711, c = 4.276 Å), and is 6.4 Å thick, with its lowest 50% of atoms held. In rev-vdW-DF2's tests of this slab with Cl, CO and an adatom, a finer k-mesh than the energies' moved an energy of adsorption by up to 0.01 eV (0.5%), a wider cell (where the site was the same) by 0.01 eV (0.6%), and more held layers by 0.07 eV (3.3%), where the percentages are of those energies' mean size.", "method": "Plane-wave PAW DFT in our DFT code. rev-vdW-DF2 made the structures and vibrations, from starts that learned potentials proposed, and r²SCAN+rVV10, optB88-vdW and RPBE are single points on those structures. optB88-vdW is close kin to rev-vdW-DF2, so their agreement shows little. RPBE has no dispersion, so it binds large fragments too weakly, to the slab and to each other. A star marks what is adsorbed. Energies are electronic, with no zero-point energy unless they say so. PET-MAD ran with D3 dispersion. The slab is Ru64, with its lowest 32 atoms held, in a cell of 1.02 nm² by 25 Å, with a dipole correction. Its k-mesh is 2×2 shifted for structures and 3×3 shifted for energies, which are extrapolated from a Gaussian smearing of 0.2 eV. Each energy had a search for lower electronic states. rev-vdW-DF2's also tested for a magnet, and the other methods have spin only where it found one. Each layer is the lowest that was found with every copy whole and touching the slab, and with no atom of the slab over about 1.8 Å from its site. It has to repeat with the cell, so an order that doesn't fit is missed. Copies may not come within bonding distance, of about 1.25 single bonds, except by metal, Si or B atoms, or as bare P. Nothing here tests a layer against breaking up, or against a compound of the film.", "known_errors": ["Against 9 binding energies of H, O and small molecules on Ru, Rh and Ir, derived from measurements, the mean absolute error was 0.33 eV (29% of the mean size) in rev-vdW-DF2, 0.49 (43%) in r²SCAN+rVV10, 0.33 (29%) in optB88-vdW and 0.29 (25%) in RPBE. In rev-vdW-DF2, all of them were too strong. RPBE's error is mostly that of NH₃ and two alkanes, which it binds too weakly or not at all. In rev-vdW-DF2, 7 differences between them of over 0.2 eV (0.61 on average) were 25% off, and 100% had the right sign. So rev-vdW-DF2 missed our pass mark (0.2 eV and 25%, with differences under 50% off and 85% right in sign). Trends between faces are barely tested. No measured case had a halogen, a precursor or a large ligand, or was on Mo or a compound.", "Against the 7 densest layers seen in vacuum on Ru and Rh, the mean absolute error was 0.10 of a layer (17% of the mean size) in rev-vdW-DF2, 0.14 (23%) in r²SCAN+rVV10, 0.10 (17%) in optB88-vdW and 0.08 (14%) in RPBE. Ours end where one more molecule binds by under 30 kT, partly at assumed temperatures, and Cl's and Br's were 56% and 31% too dense in rev-vdW-DF2, though slow sticking may limit the measured ones. Against 2 measured falls of binding with coverage on Ru, the mean absolute error was 0.18 eV (41% of the mean size) in rev-vdW-DF2, 0.15 (34%) in r²SCAN+rVV10, 0.18 (40%) in optB88-vdW and 0.07 (16%) in RPBE. So rev-vdW-DF2 met our pass mark (20% in the layers, and 0.2 eV and 50% in the falls). No measured case was of a large ligand, or on Mo or a compound.", "For 42 random fragments and faces, a search twice as long from another seed differed by 0.010 eV a copy on average over 216 counts (4% of their mean change with coverage), and 0.24 at worst, where no atom of the slab had moved by over 0.8 Å. Where one had, it was 0.037 eV a copy on average over 69 counts (11% of their mean change with coverage), and 0.23 at worst.", "In 54 random cases with no spin in the narrower cells, VASP's r²SCAN+rVV10 gave the changes in a copy's mean energy with coverage within 0.011 eV of this program's on average (2.4% of their mean size), and 0.05 eV at worst."], "search": "At each count the learned potential PET-MAD began 64 to 96 relaxations, of ordered and random arrangements and of changes to the lowest. Another learned potential also ranked the lowest, with short anneals. DFT relaxed up to 4 of each count, and a lower one may exist.", "reaction": "N(CH3)3(g) → N(CH3)3*", "how_to_read": "A further copy's energy is the mean for those added since the row before. Structures have z from the clean slab's highest atom, and leave out H. Distances between copies leave out H.", "clean_face_in_rev-vdW-DF2": {"sides_Å": [[10.84, 0.0], [-5.42, 9.39]], "repeats_of_its_smallest_cell": 16, "work_function_eV": 5.3, "highest_atoms_Å": "Ru 0.01 1.56 -2.06; Ru -1.35 3.91 -2.06; Ru -2.70 6.26 -2.06; Ru -4.06 8.60 -2.06; Ru 2.72 1.56 -2.06; Ru 1.36 3.91 -2.06; Ru 0.01 6.26 -2.06; Ru -1.35 8.60 -2.06; Ru 5.43 1.56 -2.06; Ru 4.07 3.91 -2.06; Ru 2.72 6.26 -2.06; Ru 1.36 8.60 -2.06; Ru 8.14 1.56 -2.06; Ru 6.78 3.91 -2.06; Ru 5.43 6.26 -2.06; Ru 4.07 8.60 -2.06; Ru 1.36 0.78 0.00; Ru 0.00 3.13 0.00; Ru -1.35 5.48 0.00; Ru -2.71 7.82 0.00; Ru 4.07 0.78 0.00; Ru 2.71 3.13 0.00; Ru 1.36 5.48 0.00; Ru 0.00 7.82 0.00; Ru 6.78 0.78 0.00; Ru 5.42 3.13 0.00; Ru 4.07 5.48 0.00; Ru 2.71 7.82 0.00; Ru 9.49 0.78 0.00; Ru 8.13 3.13 0.00; Ru 6.78 5.48 0.00; Ru 5.42 7.82 0.00"}, "layers": [{"copies": 1, "per_nm²": 1.0, "each_further_copy_eV": {"rev-vdW-DF2": -1.3, "r²SCAN+rVV10": -1.56, "optB88-vdW": -1.35, "RPBE": -0.08, "range": "1.48 eV, 138% of their mean size (0.26 eV without RPBE)", "signs": "agree"}, "in_rev-vdW-DF2": {"copies_by_their_bonds": {"N to 1 Ru": 1}, "bonds_to_the_slab_Å": {"N–Ru": "2.31"}, "mean_bader_charge_e": 0.08, "work_function_eV": 4.12, "largest_move_of_a_slab_atom_Å": 0.09, "structure_Å": "C 0.13 0.14 2.93; N 1.36 0.78 2.40; C 1.41 2.16 2.93; C 2.52 0.04 2.93"}}, {"copies": 2, "per_nm²": 2.0, "each_further_copy_eV": {"rev-vdW-DF2": -0.89, "r²SCAN+rVV10": -1.1, "optB88-vdW": -0.98, "RPBE": 0.35, "range": "1.45 eV, 175% of their mean size (0.21 eV without RPBE)", "signs": "differ, but only by RPBE's"}, "mean_of_all_copies_eV": {"rev-vdW-DF2": -1.1, "r²SCAN+rVV10": -1.33, "optB88-vdW": -1.17, "RPBE": 0.14}, "in_rev-vdW-DF2": {"copies_by_their_bonds": {"N to 1 Ru": 2}, "bonds_to_the_slab_Å": {"N–Ru": "2.36 to 2.37"}, "to_the_nearest_other_copy_Å": "3.98", "mean_bader_charge_e": 0.03, "work_function_eV": 3.41, "largest_move_of_a_slab_atom_Å": 0.11, "structure_Å": "C 5.62 6.11 2.89; N 4.29 5.64 2.46; C 4.07 4.30 3.05; C 3.28 6.57 3.01; C -1.54 2.49 2.88; N -0.21 2.97 2.46; C 0.80 2.04 3.01; C -0.01 4.31 3.05"}}, {"copies": 3, "per_nm²": 2.9, "each_further_copy_eV": {"rev-vdW-DF2": -0.6, "r²SCAN+rVV10": -0.77, "optB88-vdW": -0.73, "RPBE": 0.75, "range": "1.52 eV, 213% of their mean size (0.17 eV without RPBE)", "signs": "differ, but only by RPBE's"}, "mean_of_all_copies_eV": {"rev-vdW-DF2": -0.93, "r²SCAN+rVV10": -1.14, "optB88-vdW": -1.02, "RPBE": 0.34}, "in_rev-vdW-DF2": {"copies_by_their_bonds": {"N to 1 Ru": 3}, "bonds_to_the_slab_Å": {"N–Ru": "2.45"}, "to_the_nearest_other_copy_Å": "3.69", "mean_bader_charge_e": 0.0, "work_function_eV": 2.95, "largest_move_of_a_slab_atom_Å": 0.12, "structure_Å": "C -0.44 5.35 3.19; N -1.65 5.86 2.51; C -2.83 5.13 3.00; C -1.80 7.27 2.88; C 2.74 8.88 2.88; N 3.89 9.72 2.51; C 3.73 11.02 3.19; C 5.10 9.06 3.01; C 2.15 2.41 3.19; N 3.19 3.19 2.52; C 3.16 4.58 3.01; C 4.50 2.62 2.89"}}, {"copies": 4, "per_nm²": 3.9, "each_further_copy_eV": {"rev-vdW-DF2": 0.1, "r²SCAN+rVV10": -0.15, "optB88-vdW": -0.02, "RPBE": 2.09, "range": "2.24 eV, 380% of their mean size (0.25 eV without RPBE)", "signs": "differ"}, "mean_of_all_copies_eV": {"rev-vdW-DF2": -0.67, "r²SCAN+rVV10": -0.89, "optB88-vdW": -0.77, "RPBE": 0.78}, "in_rev-vdW-DF2": {"copies_by_their_bonds": {"N to 1 Ru": 4}, "bonds_to_the_slab_Å": {"N–Ru": "2.47"}, "to_the_nearest_other_copy_Å": "3.44", "mean_bader_charge_e": -0.01, "work_function_eV": 2.73, "largest_move_of_a_slab_atom_Å": 0.1, "structure_Å": "C 3.58 9.07 2.94; N 2.79 7.90 2.57; C 1.45 8.05 3.14; C 3.42 6.72 3.14; C 6.29 4.38 2.94; N 5.50 3.21 2.57; C 4.16 3.36 3.14; C 6.13 2.02 3.14; C 0.71 2.02 3.14; N 0.08 3.21 2.57; C -1.26 3.36 3.14; C 0.87 4.38 2.94; C -1.84 9.07 2.94; N -2.63 7.90 2.57; C -3.97 8.05 3.14; C -2.00 6.72 3.14"}}], "denser_layers": "With 5 copies PET-MAD's relaxations left no such layer: a copy rose out of contact with the slab (32 starts). DFT didn't try that count. So the last row is where the search ended, and a real layer may saturate before or after it.", "lower_structures": ["In rev-vdW-DF2, with 4 in the cell, a start in which a copy rose out of contact with the slab ended 0.26 eV a cell lower, so that layer is at best metastable."], "whether_the_methods_agree_on_further_copies": {"margin_eV": 0.05, "on_each_member's_sign": {"agree": 1, "disagree": 3}, "on_each_pair's_order": {"agree": 6, "disagree": 0}}, "run_times": ["a search for a fragment's layers with the learned potential PET-MAD (142 atoms): 1,118 s on 16 vCPUs (AMD EPYC).", "anneals by molecular dynamics, and relaxations with a learned potential, and not DFT, 4 runs (77 to 116 atoms): 117 to 150 s each on one shared H100.", "relaxations with a learned potential, and not DFT, 4 runs (77 to 116 atoms): 1 to 2 s each on one shared H100.", "rev-vdW-DF2 relaxation of a slab in our DFT code, 16 runs (64 to 116 atoms): 29 to 411 s each on 16 vCPUs (AMD EPYC).", "rev-vdW-DF2 single point on a slab in our DFT code, with a search for lower electronic states, 6 runs (64 to 116 atoms): 18 to 359 s each on 16 vCPUs (AMD EPYC).", "r²SCAN+rVV10 single point on a slab in our DFT code, with a search for lower electronic states, 5 runs (64 to 116 atoms): 115 to 142 s each on 16 vCPUs (AMD EPYC).", "optB88-vdW single point on a slab in our DFT code, with a search for lower electronic states, 5 runs (64 to 116 atoms): 35 to 64 s each on 16 vCPUs (AMD EPYC).", "RPBE single point on a slab in our DFT code, with a search for lower electronic states, 5 runs (64 to 116 atoms): 31 to 40 s each on 16 vCPUs (AMD EPYC)."]}